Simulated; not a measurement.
{"formula": "La2Rh3As", "space_group": "R-3m", "property": "band gap", "method": {"name": "HSE06, without phonons or spin–orbit coupling", "program": "dft", "known_error": "In our tests HSE06 closed several narrow gaps, of up to 0.3 eV, and an optical one of 0.75 eV. A zero can also be false where the real crystal has a lower symmetry."}, "structure": {"cell": {"a": 5.692, "c": 12.11}, "sites": [["La", "6c", 0, 0, 0.3726], ["Rh", "9d", 0.5, 0, 0.5], ["As", "3a", 0, 0, 0]], "relaxed_in": "r²SCAN", "starting_structure": "a calculated one from the Alexandria database"}, "values": {"band_gap_eV": 0.0}, "ground_state": {"method": "r²SCAN", "program": "dft", "energy_above_hull_meV_per_atom": 103, "band_gap_eV": 0.0, "magnetic_order": "none"}, "run_times": {"this_property": ["HSE06 single point with band energies (6 atoms, 5×5×5 k-mesh, bands at 9 k-points): 20 s on 16 vCPUs (AMD EPYC)."]}}